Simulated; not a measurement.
{"material": "amorphous SiO₂/largely crystalline HfO₂ with an oxide layer of 75% Dy and 25% B", "family": "dipole layers between amorphous silica and largely crystalline hafnia", "design": {"dopant": "Dy", "codopant": "B", "share": 25}, "added_cations_1e14_per_cm2": {"B": 1.81, "Dy": 5.44}, "method": "Learned potentials made this structure. NEP89 quenched the two films, and PET-MAD relaxed them, and then, with every mass set to 25 u, melted the middle of the stack at 5000 K, held it at 3200 K for 4.5 ps, cooled it to 1400 K in 9 ps and then to 100 K, and relaxed it. r²SCAN in our DFT code at 500 eV (PAW, Γ point, dipole correction) then relaxed it for up to 12 steps, towards 0.12 eV/Å. Atoms tagged 0 stayed where the potentials put them, and those tagged 2 moved as one body. The undoped stacks' and crystalline oxides' values were calculated beforehand in our DFT code, with the same PAW files. A threshold shift is the vacuum step of a blank, which is the same stack with a layer of HfO₂, less this stack's. The learned potential is poor for open 4f shells, so it melted Y in place of Dy, and only the DFT relaxation tells the two apart. There Dy is trivalent, with its 4f electrons held in the core, so their levels are left out of the gap.", "check_against_measurements": "This method missed its check: for six elements, differences between mean shifts were 0.32 V off, where 0.25 was allowed and predicting no change gives 0.44. That supports a large change's direction, and not its size. The other quantities are unchecked. No measured shift was compared for B. Measured with Dy alone, in other stacks: about −0.25 V from a 1 nm cap, of which an unknown share reached the interface (Van Elshocht et al., Journal of Vacuum Science and Technology B 27, 209, 2009).", "limits": "There is no silicon channel, gate metal or fixed charge, and the layer was put at the interface by hand. The potentials have no explicit long-range electrostatics. PET-MAD's energies favour large dipoles more than r²SCAN's do, so it probably exaggerates differences between layers. The slab's free faces can set its gap. The melt's height is fixed by an assumed volume for each oxide, which the added thickness mostly repeats.", "note": "This is one small glass. Its step scatters from glass to glass by 0.6 to 1.2 V, depending on the layer, so only the mean of many is a prediction. A state's shares are as our DFT code divides it among the atoms, and another division would give other shares.", "caution": "Some of these results are doubtful; see the notes after them.", "zero_of_the_shifts": "The blank only adds HfO₂ to HfO₂, which should shift nothing, yet its vacuum step lies 0.26 ± 0.05 V from that of the stack with no layer, for an unknown cause. So the zero of these shifts is unsure by about that much, and those from the blank were mostly more negative than the measured ones. This layer's mean shift is negative from the blank and positive from the stack with no layer, so the calculation doesn't show which way it moves a threshold.", "threshold_shift_of_all_cells_V": {"mean": -0.259, "standard_error": 0.069, "cells": 128, "mean_from_the_stack_with_no_layer": 0.006}, "r2SCAN": {"vacuum_step_hafnia_less_silica_eV": 0.179, "slab_gap_eV": 3.55, "highest_filled_state_shares": {"O": 0.95, "Si": 0.0, "Hf": 0.05, "Dy": 0.0, "B": 0.0}, "lowest_empty_state_shares": {"O": 0.69, "Si": 0.28, "Hf": 0.01, "Dy": 0.03, "B": 0.0}, "threshold_shift_V": -1.155, "largest_force_left_eV_per_angstrom": 0.064, "dopants": {"B": {"effective_coordination_number": 2.98, "oxygen_bond_angstrom": 1.38, "share_of_its_oxygens_on_Si": 0.0, "share_of_its_oxygens_on_Hf": 0.5}, "Dy": {"effective_coordination_number": 5.28, "oxygen_bond_angstrom": 2.285, "share_of_its_oxygens_on_Si": 0.26, "share_of_its_oxygens_on_Hf": 0.61}}, "Si_O_Si_bridges": 46, "oxygens_on_one_Si": 4, "O_O_bonds": 0}, "structure_from_the_learned_potentials": {"cell_angstrom": [10.5, 10.5, 29.0], "elements": "O O O O O O Si O Si Si Si O O O O O Si Si Si O O O O O O Si Si Si O O O Si O O O O Si O O O O Si O O O O Si Si O O Si Si O O Si O O O O O Si Si Si Si O O O Si O O O Si O O Hf O O Hf O Hf O O O Hf O Hf O O O O Hf O Hf Hf Hf Hf O O O O O O Hf O O O Hf O Hf O O O O Hf O O Hf Hf O O O Hf O O Hf O Hf O O O Hf Hf O O O Hf Hf O O O O Hf O O Dy O O O O O Dy B Dy O B O Dy O Dy O O O O Dy", "tags": "10111001101101000101001001100010000101111001000010001111001111100101010121112212222122111221211121121122211112112222121221122112211122122111222111111111111111111111", "positions_angstrom": [[7.776, 2.628, 9.689], [5.072, 6.774, 6.371], [5.8, 5.859, 9.723], [8.126, 4.39, 11.675], [1.489, 8.258, 11.682], [7.881, 7.636, 6.034], [1.552, 8.604, 6.376], [5.776, 8.408, 10.595], [4.224, 5.532, 9.647], [4.148, 9.952, 6.209], [8.322, 0.137, 11.523], [3.518, 6.792, 10.413], [2.979, 3.093, 6.278], [3.629, 2.116, 12.223], [3.766, 5.393, 8.101], [9.77, 1.144, 8.466], [4.413, 2.364, 6.51], [5.711, 8.952, 12.122], [8.202, 1.289, 8.87], [3.948, 4.123, 10.417], [1.189, 4.68, 7.86], [5.832, 3.13, 6.202], [1.866, 0.244, 12.045], [2.469, 7.542, 7.241], [9.342, 5.638, 5.313], [1.987, 6.899, 10.95], [3.442, 0.577, 11.757], [9.357, 4.074, 5.76], [6.7, 7.83, 8.226], [0.802, 9.751, 7.24], [1.123, 6.701, 9.629], [0.252, 5.694, 8.721], [4.373, 0.968, 5.662], [9.897, 6.681, 7.721], [2.63, 5.498, 5.778], [7.975, 6.918, 10.519], [3.447, 0.871, 8.663], [8.306, 1.687, 12.007], [0.658, 9.873, 9.821], [7.181, 9.766, 12.269], [9.636, 6.369, 12.4], [7.42, 2.819, 6.482], [1.883, 1.278, 8.48], [4.194, 4.585, 12.968], [0.444, 3.66, 5.672], [4.423, 2.023, 8.098], [1.805, 4.212, 6.403], [0.62, 0.262, 8.479], [5.904, 7.79, 13.208], [3.784, 10.035, 7.802], [9.432, 7.019, 6.181], [6.34, 7.835, 6.648], [4.473, 9.984, 12.408], [9.776, 5.056, 9.858], [6.583, 7.281, 9.745], [1.903, 5.729, 12.058], [8.34, 2.939, 5.074], [7.462, 1.465, 7.415], [6.374, 1.382, 14.635], [3.771, 0.527, 10.187], [4.458, 3.438, 11.801], [8.936, 5.697, 11.116], [2.724, 5.301, 13.383], [3.541, 6.37, 6.826], [8.438, 3.956, 7.158], [7.969, 0.059, 9.924], [2.795, 9.296, 5.504], [7.554, 2.954, 11.261], [5.598, 9.187, 6.084], [9.746, 9.891, 11.972], [0.24, 7.899, 5.637], [0.805, 9.693, 11.403], [7.814, 3.058, 21.908], [3.681, 3.048, 18.12], [2.256, 6.558, 19.911], [8.618, 4.785, 20.27], [7.814, 10.059, 21.909], [3.976, 1.305, 22.405], [9.026, 3.017, 18.185], [1.31, 6.554, 23.5], [7.858, 1.307, 23.866], [10.342, 6.556, 22.107], [10.341, 3.055, 22.109], [7.821, 2.907, 19.826], [2.605, 4.804, 23.877], [1.31, 3.054, 23.501], [7.704, 9.443, 15.098], [1.95, 8.558, 16.988], [9.082, 1.172, 20.009], [7.857, 4.806, 23.864], [6.565, 3.053, 23.495], [3.741, 8.075, 20.26], [9.228, 4.805, 22.393], [2.383, 2.984, 19.789], [4.762, 4.88, 18.399], [7.786, 9.922, 19.781], [0.164, 1.304, 23.921], [3.744, 4.849, 20.199], [6.149, 3.533, 18.963], [5.418, 1.303, 23.926], [1.114, 7.938, 19.133], [4.215, 2.194, 15.27], [1.311, 10.053, 23.501], [0.164, 4.805, 23.923], [2.564, 6.558, 21.919], [6.476, 8.411, 19.908], [10.326, 4.754, 17.76], [4.815, 10.123, 18.101], [5.126, 1.534, 18.71], [10.34, 10.054, 22.11], [9.523, 0.908, 16.305], [3.854, 1.618, 20.282], [5.088, 10.054, 22.114], [6.564, 6.553, 23.494], [2.605, 1.307, 23.878], [5.417, 8.303, 23.926], [4.927, 8.175, 18.677], [9.228, 1.304, 22.393], [1.172, 1.505, 19.74], [2.563, 3.059, 21.918], [7.815, 6.558, 21.908], [7.941, 6.67, 19.669], [9.154, 6.309, 18.138], [2.605, 8.306, 23.875], [3.977, 8.304, 22.404], [9.001, 8.324, 20.273], [9.236, 9.417, 16.365], [5.418, 4.804, 23.926], [7.857, 8.306, 23.863], [1.268, 5.67, 16.543], [2.968, 6.977, 16.301], [10.396, 1.384, 18.276], [0.163, 8.303, 23.923], [5.089, 3.054, 22.114], [6.153, 6.324, 18.607], [6.565, 10.053, 23.495], [9.228, 8.304, 22.393], [6.166, 3.679, 15.019], [7.789, 6.201, 14.545], [9.467, 4.252, 15.945], [5.089, 6.553, 22.112], [3.976, 4.804, 22.405], [2.563, 10.06, 21.919], [4.807, 7.937, 16.413], [8.251, 8.008, 13.546], [9.942, 7.972, 15.087], [7.819, 9.488, 17.783], [1.054, 2.861, 17.482], [5.994, 2.987, 11.677], [3.468, 6.596, 18.281], [8.0, 2.552, 15.968], [1.127, 8.766, 18.065], [10.128, 5.776, 14.654], [1.733, 4.346, 14.196], [5.524, 2.425, 14.941], [4.186, 5.12, 16.392], [5.711, 5.868, 14.696], [1.198, 4.822, 19.426], [5.936, 10.196, 16.064], [0.192, 9.802, 17.966], [3.222, 6.565, 14.278], [6.522, 1.514, 17.208], [6.594, 1.141, 19.994], [2.648, 3.45, 16.067]]}, "structure_after_r2SCAN": {"cell_angstrom": [10.5, 10.5, 29.0], "elements": "O O O O O O Si O Si Si Si O O O O O Si Si Si O O O O O O Si Si Si O O O Si O O O O Si O O O O Si O O O O Si Si O O Si Si O O Si O O O O O Si Si Si Si O O O Si O O O Si O O Hf O O Hf O Hf O O O Hf O Hf O O O O Hf O Hf Hf Hf Hf O O O O O O Hf O O O Hf O Hf O O O O Hf O O Hf Hf O O O Hf O O Hf O Hf O O O Hf Hf O O O Hf Hf O O O O Hf O O Dy O O O O O Dy B Dy O B O Dy O Dy O O O O Dy", "tags": "10111001101101000101001001100010000101111001000010001111001111100101010121112212222122111221211121121122211112112222121221122112211122122111222111111111111111111111", "positions_angstrom": [[7.768, 2.619, 9.679], [5.072, 6.774, 6.371], [5.813, 5.828, 9.693], [8.135, 4.344, 11.656], [1.495, 8.217, 11.665], [7.881, 7.636, 6.034], [1.552, 8.604, 6.376], [5.782, 8.366, 10.586], [4.236, 5.496, 9.649], [4.148, 9.952, 6.209], [8.332, 0.086, 11.516], [3.524, 6.749, 10.412], [2.979, 3.093, 6.278], [3.638, 2.068, 12.194], [3.766, 5.393, 8.101], [9.77, 1.144, 8.466], [4.413, 2.364, 6.51], [5.734, 8.888, 12.126], [8.202, 1.289, 8.87], [3.973, 4.07, 10.383], [1.189, 4.68, 7.86], [5.832, 3.13, 6.202], [1.889, 0.196, 12.043], [2.469, 7.542, 7.241], [9.342, 5.638, 5.313], [1.991, 6.853, 10.951], [3.462, 0.526, 11.752], [9.357, 4.074, 5.76], [6.7, 7.83, 8.226], [0.802, 9.751, 7.24], [1.128, 6.691, 9.618], [0.252, 5.694, 8.721], [4.373, 0.968, 5.662], [9.897, 6.681, 7.721], [2.63, 5.498, 5.778], [7.987, 6.874, 10.504], [3.447, 0.871, 8.663], [8.309, 1.642, 11.992], [0.682, 9.863, 9.81], [7.21, 9.687, 12.246], [9.68, 6.291, 12.355], [7.42, 2.819, 6.482], [1.883, 1.278, 8.48], [4.207, 4.53, 12.933], [0.444, 3.66, 5.672], [4.423, 2.023, 8.098], [1.805, 4.212, 6.403], [0.62, 0.262, 8.479], [5.913, 7.714, 13.193], [3.784, 10.035, 7.802], [9.432, 7.019, 6.181], [6.34, 7.835, 6.648], [4.496, 9.93, 12.382], [9.777, 5.015, 9.822], [6.593, 7.249, 9.741], [1.9, 5.651, 12.014], [8.34, 2.939, 5.074], [7.462, 1.465, 7.415], [6.387, 1.215, 14.601], [3.776, 0.495, 10.173], [4.467, 3.385, 11.78], [8.948, 5.643, 11.09], [2.718, 5.202, 13.34], [3.541, 6.37, 6.826], [8.438, 3.956, 7.158], [7.976, 0.046, 9.91], [2.795, 9.296, 5.504], [7.555, 2.91, 11.26], [5.598, 9.187, 6.084], [9.767, 9.863, 11.945], [0.24, 7.899, 5.637], [0.823, 9.66, 11.393], [7.825, 2.777, 21.838], [3.685, 2.789, 18.034], [2.267, 6.297, 19.851], [8.64, 4.508, 20.186], [7.824, 9.778, 21.839], [3.986, 1.023, 22.336], [9.028, 2.771, 18.11], [1.321, 6.272, 23.431], [7.868, 1.025, 23.796], [10.353, 6.274, 22.037], [10.352, 2.774, 22.039], [7.823, 2.634, 19.761], [2.615, 4.523, 23.807], [1.321, 2.772, 23.431], [7.762, 9.273, 15.028], [2.048, 8.378, 16.981], [9.09, 0.905, 19.923], [7.868, 4.524, 23.794], [6.575, 2.772, 23.425], [3.759, 7.797, 20.184], [9.238, 4.523, 22.323], [2.403, 2.726, 19.73], [4.766, 4.605, 18.331], [7.801, 9.653, 19.724], [0.175, 1.023, 23.851], [3.759, 4.58, 20.127], [6.147, 3.265, 18.915], [5.428, 1.022, 23.857], [1.126, 7.677, 19.062], [4.221, 2.07, 15.153], [1.321, 9.772, 23.431], [0.174, 4.524, 23.853], [2.574, 6.276, 21.85], [6.493, 8.14, 19.831], [10.326, 4.502, 17.711], [4.852, 9.85, 18.021], [5.132, 1.265, 18.654], [10.351, 9.772, 22.04], [9.524, 0.688, 16.247], [3.857, 1.355, 20.203], [5.099, 9.772, 22.044], [6.575, 6.271, 23.424], [2.616, 1.026, 23.808], [5.428, 8.021, 23.856], [4.951, 7.903, 18.612], [9.238, 1.023, 22.324], [1.171, 1.269, 19.682], [2.573, 2.777, 21.848], [7.826, 6.276, 21.838], [7.947, 6.397, 19.603], [9.142, 6.055, 18.054], [2.616, 8.025, 23.805], [3.987, 8.022, 22.334], [9.008, 8.046, 20.19], [9.267, 9.206, 16.318], [5.428, 4.522, 23.856], [7.867, 8.024, 23.793], [1.262, 5.464, 16.486], [2.962, 6.754, 16.269], [10.412, 1.146, 18.218], [0.174, 8.021, 23.853], [5.099, 2.772, 22.044], [6.166, 6.045, 18.526], [6.575, 9.771, 23.426], [9.239, 8.022, 22.323], [6.203, 3.525, 14.994], [7.81, 6.049, 14.491], [9.479, 4.04, 15.873], [5.1, 6.272, 22.042], [3.986, 4.522, 22.335], [2.573, 9.779, 21.849], [4.872, 7.623, 16.324], [8.279, 7.849, 13.499], [9.977, 7.781, 15.025], [7.827, 9.246, 17.704], [1.052, 2.62, 17.401], [6.0, 2.934, 11.66], [3.481, 6.325, 18.219], [8.016, 2.342, 15.937], [1.169, 8.54, 18.024], [10.152, 5.595, 14.627], [1.74, 4.211, 14.114], [5.544, 2.277, 14.882], [4.159, 4.888, 16.316], [5.725, 5.754, 14.746], [1.214, 4.566, 19.345], [5.995, 9.975, 16.017], [0.23, 9.57, 17.9], [3.184, 6.464, 14.234], [6.541, 1.274, 17.163], [6.599, 0.865, 19.927], [2.635, 3.25, 15.99]]}, "notes_on_the_results": {"known_limit": "Where our DFT code holds a lanthanide's 4f shell in the core, it uses pslibrary's PAW files with an added f projector. That projector was set by agreement with VASP, so a repeat in VASP isn't wholly independent. "}, "run_times": ["melt and quench of 2 cells with the learned potential PET-MAD, 64 runs (164 atoms): 3,274 to 5,510 s each on 4 vCPUs (AMD EPYC).", "r²SCAN relaxation in our DFT code, 128 runs (164 atoms): 138 to 979 s each on 16 vCPUs (AMD EPYC, Intel Xeon).", "HSE06 single point in our DFT code, 4 runs (164 atoms): 504 to 807 s each on 16 vCPUs (AMD EPYC)."]}